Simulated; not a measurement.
{"formula": "Li2PtH6", "space_group": "Fm-3m", "property": "orbital make-up of the electronic states", "method": {"name": "r²SCAN, with Löwdin's projections of the states", "program": "our DFT code", "known_error": "In our tests on 61 crystals, our DFT code and VASP agreed within 0.05 eV on a centre and 1 point on a share nine times in ten, but another choice of orbitals often changes a share by 10 to 60% of itself, and typically moves a centre by 0.1 eV, or by 0.3 for an early metal's d and 0.7 for a metal's p."}, "notes": ["Our DFT code projects the states on free atoms' orbitals, made orthogonal by Löwdin's method, and our own script averages over energy, so counts and shares are approximate.", "A shell's centre is the mean energy of the middle 80% of its filled states, over all its element's atoms, and its marks are the means around their 10% and 90% points. Its count includes its share of the bonds, so a formally empty shell has one too.", "Energies are from the valence-band top, and states are counted down to −12 eV. A shell may have gaps between its marks, so its centre is a mean and needn't be a level. Weight in a distant band can pull a mark far out, and the centre too.", "The shares of the highest filled and the lowest empty state are means over any states that are degenerate with them. Those within 0.3 eV can differ, since a flatter band nearby can outweigh that state.", "The rest of the states lies in shells that aren't named, such as most elements' outer s, or in no orbital, as between the atoms. Most metals' empty p shells aren't projected on, so their neighbours' counts and shares take in part of that weight.", "These states are calculated without spin–orbit coupling, which would split Pt 5d.", "The remaining notes are on the crystal's structure and ground state.", "The gap in r²SCAN is typically 20 to 30% too narrow, by our tests."], "values": {"filled_shells": {"Pt 5d": {"electrons_per_atom": 8.8, "centre_eV": -2.9, "lower_mark_eV": -5.3, "upper_mark_eV": -1.8}, "H 1s": {"electrons_per_atom": 1.3, "centre_eV": -2.54, "lower_mark_eV": -6.0, "upper_mark_eV": -0.4}}, "shares_within_0.3_eV_of_the_valence_band_top_percent": {"H 1s": 94, "Pt 5d": 1, "the rest": 6}, "shares_within_0.3_eV_of_the_conduction_band_bottom_percent": {"H 1s": 60, "Pt 5d": 29, "the rest": 11}, "shares_of_the_highest_filled_state_percent": {"H 1s": 95, "the rest": 5}, "shares_of_the_lowest_empty_state_percent": {"H 1s": 59, "Pt 5d": 30, "the rest": 10}}, "structure": {"cell": {"a": 6.692}, "sites": [["Li", "8c", 0.25, 0.25, 0.25], ["Pt", "4a", 0, 0, 0], ["H", "24e", 0.2436, 0, 0]], "relaxed_in": "r²SCAN", "starting_structure": "a calculated one from the Materials Project"}, "ground_state": {"method": "r²SCAN", "program": "our DFT code", "energy_above_hull_meV_per_atom": 0, "magnetic_order": "none"}, "run_times": {"this_property": ["Our DFT code, r²SCAN single point with density of states (9 atoms, 7×7×7 k-mesh, 14×14×14 k-mesh for the density of states): 6 s on 4 vCPUs (AMD EPYC)."]}}